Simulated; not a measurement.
{"formula": "C22H28MnN6O10S2", "space_group": "P-1", "property": "refractive index and optical absorption", "method": {"name": "r²SCAN+rVV10 by independent particles, moved to HSE06's gap, without excitons, local fields, phonons or spin–orbit coupling", "program": "dft", "known_error": "We have no test on magnets, and in our tests on 54 other crystals with direct gaps over 1.2 eV, it missed the refractive index measured below the gap by 3% on average."}, "notes": ["The onsets share the error of HSE06's gap. In our tests on eight chalcogenides of divalent manganese, HSE06 missed the measured gap by 0.3 eV on average, and was about 1 eV too narrow in the one oxide.", "Coordinates of k are in the reciprocal axes of the conventional cell.", "The remaining notes are on the crystal's structure and ground state.", "Without a U, the gap in r²SCAN+rVV10 of a compound with moments on an open d shell can be several times too narrow.", "r²SCAN+rVV10 can choose the wrong magnetic order, or give one to a crystal that really has none."], "caution": "Some of these results are doubtful; see the notes after them.", "structure": {"cell": {"a": 8.19, "b": 9.073, "c": 9.331, "alpha": 87.88, "beta": 77.31, "gamma": 78.54}, "sites": [["N", "2i", 0.0756, 0.7511, 0.0213], ["N", "2i", 0.2786, 0.6381, 0.387], ["N", "2i", 0.5024, 0.5604, 0.7296], ["H", "2i", 0.0107, 0.4646, 0.2522], ["H", "2i", 0.0728, 0.2257, 0.3543], ["H", "2i", 0.1053, 0.2649, 0.7898], ["H", "2i", 0.1128, 0.7165, 0.5439], ["H", "2i", 0.085, 0.908, 0.7085], ["H", "2i", 0.2319, 0.9814, 0.742], ["H", "2i", 0.267, 0.3344, 0.0797], ["H", "2i", 0.2677, 0.7452, 0.836], ["H", "2i", 0.2831, 0.065, 0.1082], ["H", "2i", 0.2712, 0.8485, 0.2937], ["H", "2i", 0.3483, 0.0036, 0.9395], ["H", "2i", 0.3976, 0.1215, 0.5425], ["H", "2i", 0.4732, 0.2327, 0.906], ["H", "2i", 0.4425, 0.7833, 0.5517], ["Mn", "1a", 0, 0, 0], ["C", "2i", 0.0058, 0.6735, 0.1355], ["C", "2i", 0.0714, 0.5239, 0.1592], ["C", "2i", 0.2145, 0.4509, 0.0607], ["C", "2i", 0.2131, 0.6805, 0.9269], ["C", "2i", 0.2881, 0.5303, 0.941], ["C", "2i", 0.3393, 0.7323, 0.2852], ["C", "2i", 0.3624, 0.4947, 0.373], ["C", "2i", 0.4243, 0.126, 0.3082], ["C", "2i", 0.4399, 0.4646, 0.83], ["C", "2i", 0.4287, 0.1989, 0.4521], ["C", "2i", 0.5184, 0.3131, 0.8264], ["O", "2i", 0.0498, 0.7592, 0.6403], ["O", "2i", 0.107, 0.9923, 0.7628], ["O", "2i", 0.2556, 0.0136, 0.0271], ["O", "2i", 0.2908, 0.155, 0.2592], ["O", "2i", 0.4425, 0.966, 0.7496], ["S", "2i", 0.278, 0.3716, 0.5054]], "relaxed_in": "r²SCAN+rVV10", "starting_structure": "a measured one from the Crystallography Open Database"}, "values": {"refractive_index_at_long_wavelengths": 1.72, "electronic_permittivity": 2.95, "refractive_index_at_589_nm": 1.75, "refractive_index_at_589_nm_by_polarisation": {"at 39° from a": 1.53, "at 28° from b": 1.8, "at 51° from a": 1.91}, "birefringence_at_long_wavelengths": 0.338, "birefringence_at_589_nm": 0.377, "abbe_number": null, "onset_of_direct_absorption_at_1_per_μm_eV": 4.4, "onset_above_band_gap_eV": 1.71, "onset_of_direct_absorption_at_10_per_μm_eV": 4.74, "direct_absorption_at_589_nm_per_μm": 0, "efficiency_of_an_ideal_solar_cell_0.5_μm_thick_by_direct_absorption_percent": 0.5}, "ground_state": {"method": "r²SCAN+rVV10", "program": "dft", "energy_above_hull_meV_per_atom": 178, "magnetic_order": "ferromagnetic", "kind_of_order_is_decided_in_this_method": false}, "notes_on_the_results": {"notes": ["Every transition is moved up by 1.65 eV, which makes the least direct gap 2.71 eV, as in HSE06. The band gap in HSE06 is 2.69 eV, and without a phonon or the flip of a spin nothing is absorbed between the two.", "The transition across r²SCAN+rVV10's least direct gap, at the zone-boundary point k = (0.5, 0.5, 0.5), is forbidden or nearly so: its Kane energy 2|p|²/m is under 0.01 eV. The first transition at that point whose mean Kane energy is 1 eV or more lies 2.52 eV higher.", "Direct absorption that is under 1 per μm, but can still matter in a thick piece, begins at the least direct gap of 2.71 eV.", "Some polarisation reaches 1 per μm at 3.57 eV, but from 3.90 to 4.37 eV none does, and only at 5.09 eV do they all. The first polarisation lies at 18° from b and the last at 29° from c, 77° apart. In between, the strongest absorption falls back to 0.00 per μm, at 3.72 eV.", "Up to 10 eV, the mean ε₂, smoothed by 0.1 eV, has 5 peaks, of which the lowest in energy and the most prominent are 1.1 at 4.8 eV, 2.6 at 5.4 eV, 3.0 at 6.0 eV and 2.7 at 8.4 eV.", "The mean index rises by 0.0275 from 656 to 486 nm, for an Abbe number of 27.3, which doesn't count, since the crystal absorbs at or near those wavelengths.", "Sunlight (AM1.5G) offers 4.1 mA/cm² above the band gap of 2.69 eV, of which a film 500 nm thick on a mirror, with no reflection at its front, absorbs 0.3. With only the radiative loss of a perfect absorber with that gap, a film's efficiency would be 0.5%. That is as uncertain as the absorption near the edge.", "The shift exceeds the gap that it corrects, so the strength of the absorption near the edge is uncertain. Where that absorption is strong, the index is uncertain too, even at long wavelengths. In a magnet one shift for all transitions is crude, and those within an ion's own shell, which colour many such crystals, are missing.", "A weaker band lies below the main absorption, and the onset at 1 per μm may be either's.", "The remaining notes are on the crystal's structure and ground state.", "Its volume ends 5% smaller than in the measured structure from which it began. The calculation leaves out thermal and zero-point expansion.", "The magnetic order is undecided, since the lowest states are too close to rank with confidence. The spins lie 8.2 Å or more apart and hardly couple, so they would be paramagnetic at all but the lowest temperatures."]}, "run_times": {"this_property": ["HSE06 single point with band energies (69 atoms, 12 k-points, bands at 7 k-points, spin-polarised): 2.3 min on 32 vCPUs (Intel Xeon).", "r²SCAN+rVV10 single point with independent-particle optics (69 atoms, 80 k-points, 287 bands, k·p interpolation between the k-points, spin-polarised): 6.3 min on 16 vCPUs (Intel Xeon).", "r²SCAN+rVV10 single point with independent-particle optics (69 atoms, 80 k-points, 1 k-point for the optics, 87 empty bands, spin-polarised): 5.4 min on 16 vCPUs (Intel Xeon).", "Together these used 4.3 vCPU-hours."]}}